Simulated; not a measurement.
{"formula": "K4ICl3", "space_group": "Cmmm", "property": "effective masses", "method": {"name": "r²SCAN+rVV10 without spin–orbit coupling or phonons, as the bare bands' conductivity masses, averaged over each edge's carriers at 300 K", "program": "The DFT code and BoltzTraP2 26.3.1", "known_error": "In our tests against HSE06 with spin–orbit coupling, r²SCAN's mean masses were 8% off for the electrons of 12 semiconductors and 13% off for the holes of nine, which were mostly too light."}, "notes": ["A carrier's mass is the harmonic mean over directions.", "The distance to the next band is the least at one k-point, among the states within 0.1 eV of the edge.", "Spin–orbit coupling on its heavy atoms can change the masses markedly.", "Values are capped at 50 mₑ. A heavier mass is only rough, and the interpolation's noise can make it far too light.", "The remaining notes are on the crystal's structure and ground state.", "The gap of a halide in r²SCAN+rVV10 is typically 25 to 35% too narrow, by our tests.", "With spin–orbit coupling a gap in r²SCAN+rVV10 is usually too narrow, so it needn't be nearer the real one than the gap without."], "values": {"electron_mass_mₑ": 0.43, "electron_masses_by_direction_mₑ": {"along a": 0.42, "along b": 0.43, "along c": 0.44}, "electron_density_of_states_mass_mₑ": 0.42, "effective_density_of_conduction_states_at_300_K_per_cm3": 6.9e+18, "conduction_bottom_at": "Γ", "distance_to_the_next_conduction_band_eV": 0.94, "hole_mass_mₑ": 1.9, "hole_masses_by_direction_mₑ": {"along c": 0.65, "along a": "over 50", "along b": "over 50"}, "hole_density_of_states_mass_mₑ": 5.2, "effective_density_of_valence_states_at_300_K_per_cm3": 3e+20, "valence_top_at": "Γ", "distance_to_the_next_valence_band_eV": 0.26}, "structure": {"cell": {"a": 9.117, "b": 12.893, "c": 4.556}, "sites": [["K", "4g", 0.2294, 0, 0], ["K", "4j", 0, 0.2402, 0.5], ["I", "2c", 0.5, 0, 0.5], ["Cl", "2d", 0, 0, 0.5], ["Cl", "4e", 0.25, 0.25, 0]], "relaxed_in": "r²SCAN+rVV10", "starting_structure": "a calculated one from the Alexandria database"}, "ground_state": {"method": "r²SCAN+rVV10", "program": "dft", "energy_above_hull_meV_per_atom": 26, "magnetic_order": "none"}, "notes_on_the_results": {"notes": ["Holes, whose edge lies at Γ: 0.65 mₑ along c, 79 along a and 98 along b, with a harmonic mean of 1.92. Their density-of-states mass, with all bands and valleys, is 5.20 mₑ. At the edge's own wavevector, the next band lies 0.35 eV lower. Among the states within 0.1 eV of the edge, that vertical distance falls to about 0.26 eV."]}, "run_times": {"this_property": ["r²SCAN+rVV10 single point with band energies, 2 runs (8 atoms, 32 k-points): 9 s (bands at 4 k-points) and 12 s (bands at 48 k-points) on 4 vCPUs (Intel Xeon).", "r²SCAN+rVV10 single point with band energies, 4 runs (8 atoms, 32 k-points): from 6 s (bands at 119 k-points) to 13 s (bands at 320 k-points) on 16 vCPUs (Intel Xeon), summing to 40 s.", "BoltzTraP2, band interpolation and Boltzmann transport (8 atoms, 4 bands, 396 irreducible k-points): 19 s on 4 vCPUs (AMD EPYC).", "Together these used 13 vCPU-minutes."]}}